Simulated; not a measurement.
{"formula": "Co3RhTe8", "space_group": "C2/m", "property": "band gap", "method": {"name": "HSE06, without phonons or spin–orbit coupling, but for the values that name the coupling", "program": "dft", "known_error": "In our tests HSE06 closed several narrow gaps, of up to 0.3 eV, and an optical one of 0.75 eV. A zero can also be false where the real crystal has a lower symmetry."}, "notes": ["The calculation keeps the crystal's symmetry, so it could miss a gap that needs orbitals or charges to order, or atoms to pair."], "values": {"band_gap_eV": 0.0, "band_gap_with_spin_orbit_eV": 0.0}, "structure": {"cell": {"a": 11.036, "b": 7.579, "c": 8.584, "beta": 130.04}, "sites": [["Co", "2a", 0, 0, 0], ["Co", "4f", 0.25, 0.25, 0.5], ["Rh", "2b", 0, 0.5, 0], ["Te", "4i", 0.0482, 0, 0.3327], ["Te", "4i", 0.4495, 0, 0.6566], ["Te", "8j", 0.2083, 0.2422, 0.1724]], "relaxed_in": "r²SCAN+rVV10", "starting_structure": "a calculated one from the Alexandria database"}, "ground_state": {"method": "r²SCAN+rVV10", "program": "dft", "energy_above_hull_meV_per_atom": 29, "band_gap_eV": 0.0, "band_gap_with_spin_orbit_eV": 0.0, "magnetic_order": "none"}, "notes_on_the_results": {"notes": ["When HSE06 is made self-consistent with spin–orbit coupling, there is still no gap."]}, "run_times": {"this_property": ["HSE06 single point with band energies (12 atoms, 60 k-points, bands at 7 k-points): 46 s on 16 vCPUs (AMD EPYC).", "HSE06 single point (12 atoms, 60 k-points): 27 s on 16 vCPUs (AMD EPYC).", "r²SCAN+SOC single point with band energies (12 atoms, 100 k-points, with a search for the band edges over many further k-points): 54 s on 16 vCPUs (AMD EPYC).", "HSE06+SOC single point with band energies (12 atoms, 60 k-points, bands at 2 k-points): 7.3 min on 16 vCPUs (AMD EPYC).", "r²SCAN single point (12 atoms, 32 k-points): 11 s on 4 vCPUs (AMD EPYC).", "r²SCAN single point (12 atoms, 336 k-points): 17 s on 16 vCPUs (AMD EPYC).", "r²SCAN single point with band energies (12 atoms, 180 k-points, bands at 227 k-points): 23 s on 16 vCPUs (AMD EPYC).", "Together these used 2.7 vCPU-hours."]}}